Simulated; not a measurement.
{"formula": "K2SeBr2F4", "space_group": "I4/mmm", "property": "refractive index and optical absorption", "method": {"name": "r²SCAN by independent particles, moved to HSE06's gap, without excitons, local fields, phonons or spin–orbit coupling", "program": "dft", "known_error": "In our tests on 54 crystals with direct gaps over 1.2 eV, it missed the refractive index measured below the gap by 3% on average, while Abbe numbers were about a quarter too high, and absorption near the edge was often only half the measured."}, "notes": ["The onsets share the error of HSE06's gap. In our tests on 150 semiconductors to which it gave 1 to 4 eV, HSE06 missed the measured gap by 0.3 eV on average, and was up to about 1 eV too narrow in ionic ones.", "Coordinates of k are in the reciprocal axes of the conventional cell.", "The remaining notes are on the crystal's structure and ground state.", "The gap of a halide in r²SCAN is typically 25 to 35% too narrow, by our tests."], "values": {"refractive_index_at_long_wavelengths": 2.03, "electronic_permittivity": 4.14, "refractive_index_at_589_nm": 2.42, "refractive_index_at_589_nm_by_polarisation": {"across c": 1.73, "along c": 3.42}, "birefringence_at_long_wavelengths": 0.896, "birefringence_at_589_nm": 1.689, "abbe_number": null, "onset_of_direct_absorption_at_1_per_μm_eV": 2.64, "onset_above_band_gap_eV": 0.03, "onset_of_direct_absorption_at_10_per_μm_eV": 2.64, "direct_absorption_at_589_nm_per_μm": 0, "efficiency_of_an_ideal_solar_cell_0.5_μm_thick_by_direct_absorption_percent": 9.8}, "structure": {"cell": {"a": 6.703, "c": 8.699}, "sites": [["K", "4d", 0, 0.5, 0.25], ["Se", "2a", 0, 0, 0], ["Br", "4e", 0, 0, 0.2988], ["F", "8h", 0.2036, 0.2036, 0]], "relaxed_in": "r²SCAN", "starting_structure": "a calculated one from the Alexandria database"}, "ground_state": {"method": "r²SCAN", "program": "dft", "energy_above_hull_meV_per_atom": 86, "magnetic_order": "none"}, "notes_on_the_results": {"notes": ["Every transition is moved up by 0.51 eV, which makes the least direct gap 2.64 eV, as in HSE06. The band gap in HSE06 is 2.61 eV, and without phonons nothing is absorbed between the two.", "The transition across r²SCAN's least direct gap, at the zone-boundary point k = (0.5, 0, 0.5), is allowed: its Kane energy 2|p|²/m is 4.22 eV, as a mean over polarisations (0.06 across c and 13 along c).", "The polarisations' onsets lie close together: their spread, from where one reaches 1 per μm to where all do, is 0.01 eV.", "Up to 10 eV, the mean ε₂, smoothed by 0.1 eV, has 6 peaks, of which the lowest in energy and the most prominent are 12 at 2.7 eV, 2.7 at 5.3 eV, 3.0 at 7.7 eV and 4.5 at 9.4 eV.", "The mean index rises by 1.1402 from 656 to 486 nm, for an Abbe number of 1.3, which doesn't count, since the crystal absorbs at or near those wavelengths.", "Sunlight (AM1.5G) offers 4.9 mA/cm² above the band gap of 2.61 eV, of which a film 500 nm thick on a mirror, with no reflection at its front, absorbs 4.6. With only the radiative loss of a perfect absorber with that gap, a film's efficiency would be 9.8%."]}, "run_times": {"this_property": ["HSE06 single point with band energies (9 atoms, 75 k-points, bands at 5 k-points): 19 s on 16 vCPUs (Intel Xeon).", "r²SCAN single point with independent-particle optics (9 atoms, 5×5×5 k-mesh, 76 bands, k·p interpolation between the k-points): 46 s on 4 vCPUs (Intel Xeon).", "r²SCAN single point with independent-particle optics (9 atoms, 5×5×5 k-mesh, 1 k-point for the optics, 16 empty bands): 16 s on 4 vCPUs (Intel Xeon).", "Together these used 9.2 vCPU-minutes."]}}